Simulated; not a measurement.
{"formula": "Li2AgTcCl8", "space_group": "C2/m", "property": "magnetic ground state among collinear orders", "method": {"name": "r²SCAN", "program": "dft", "known_error": "On insulators without a U in our tests, it told rightly whether a magnet has a net moment or is an antiferromagnet in 124 of 135, missed measured ordered moments by 0.4 μB on average, and gave an order to 9 of 22 that really have none. Its competing phases and elements may have used any of our builds. Put on one zero, their energies agreed within 0.13 meV per atom in nine of ten, but about one magnetic run in fifty ended in another state."}, "notes": ["The moments are spins alone, and a site's is that within a sphere whose radius is about 0.4 of its atom's shortest bond. That holds only a third to three quarters of a 4d or 5d ion's spin.", "A label such as Cl1 counts that element's sites, in the structure's order."], "caution": "Some of these results are doubtful; see the notes after them.", "structure": {"cell": {"a": 9.332, "b": 7.897, "c": 7.707, "beta": 95.07}, "sites": [["Li", "4i", 0.4577, 0, 0.7514], ["Ag", "2a", 0, 0, 0], ["Tc", "2c", 0, 0, 0.5], ["Cl", "4g", 0, 0.3047, 0], ["Cl", "4h", 0, 0.2999, 0.5], ["Cl", "4i", 0.1654, 0, 0.288], ["Cl", "4i", 0.1893, 0, 0.7233]], "relaxed_in": "r²SCAN", "starting_structure": "a calculated one from the Alexandria database"}, "values": {"magnetic_order": "antiferromagnetic", "kind_of_order_is_decided_in_this_method": true, "net_moment_μB_per_formula_unit": 0.0, "site_moments_μB": {"Ag": [0.28, -0.28], "Tc": [1.95, -1.95], "Cl1": [0.08, -0.08], "Cl2": [0.04, -0.04], "Cl4": [0.04, -0.04]}, "list_of_orders": [{"order": "the ground state's order (spins opposed in half of the Tc–Tc pairs at 6.11 Å and none at 7.71 Å)", "energy_meV_per_magnetic_atom": -49}, {"order": "spins opposed in all of the Tc–Tc pairs at 6.11 Å and none at 7.71 Å", "energy_meV_per_magnetic_atom": -5.6}, {"order": "parallel spins on Tc with Ag opposed", "energy_meV_per_magnetic_atom": 0}, {"order": "spins opposed in half of the Tc–Tc pairs at 6.11 Å and all at 7.71 Å", "energy_meV_per_magnetic_atom": 29}]}, "ground_state": {"method": "r²SCAN", "program": "dft", "energy_above_hull_meV_per_atom": 41}, "notes_on_the_results": {"notes": ["By their coarse meshes of k-points, the list's energies can be several meV off.", "Spins are opposed in half of the Tc–Tc pairs at 6.11 Å and in none at 7.71 Å. The spins form alternating (110) layers, 6.0 Å apart.", "This is the lowest state found from ten collinear starts. The list's distances and energies, per Tc, are from rougher runs with fewer k-points, on the structure relaxed from parallel spins. With the full k-points, and relaxed only where that promised a gain, this state lies 51 meV per Tc below the state whose large Tc spins are parallel. Relaxing this order promised next to no gain, so its structure is the one to which the parallel start relaxed. The list leaves out further states, from +54 up. In the list, the states at −5.6 and 0 are metals.", "Without a U, the gap in r²SCAN of a compound with moments on an open d shell can be several times too narrow."]}}